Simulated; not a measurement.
{"property": "how strain changes a hop's barrier", "host": "β-Ga2O3", "formula": "Ga2O3", "defect": "Si on a site of Ga paired with a vacancy of Ga", "symbol": "Si_Ga–v_Ga", "method": "Plane-wave PAW DFT, in a supercell of 170 sites with one k-point away from Γ, Gaussian smearing of 0.01 eV and no symmetry, at 0 K and without vibrations, dispersion or spin–orbit coupling. The starts are the lowest form and the highest saddle of the lowest path for long-range travel that a search with elastic bands had found in r²SCAN, without strain and with an older build. That path keeps the vacancy within 4.5 Å of the guest. r²SCAN relaxed the atoms to 0.005 eV/Å without strain, and to 0.01 at each strain of the series. The saddle, to twice those forces, came from a minimum-mode search that tested its curvature and order once but not its ends, and was mostly followed by relaxations across that mode and our own Newton steps along it. HSE06 and PBEsol each moved the atoms again, without strain. Each method has its own lattice and elastic constants, and its cutoff's middle is 570 eV in r²SCAN, 510 eV in HSE06 and 510 eV in PBEsol. Each relaxed cell was searched for lower electronic states. A strained one starts from the unstrained structure and magnetic order, so another form may come lower under strain. Dipoles come from the stress less the perfect supercell's, averaged over the defect's own symmetry. Charged formation energies have Kumagai and Oba's correction, with r²SCAN's static permittivity and its slope in the strain. Their dipoles take the band edge's own slope, in place of the program's estimated offset. A barrier is a plain difference of energies.", "known_error": "This kind missed its check against measurements. The main methods missed five measured migration volumes, all small, by 93% of their mean size on average. Only one was in a host with a gap, germanium, where r²SCAN has the right sign but over twice the size. No saddle's anisotropy was checked. A migration volume can depend on the supercell's size, mostly in oxides and Ge. In r²SCAN a larger supercell changed 13 of 77 migration volumes by over 10% and 0.5 Å³, with a median of 19% among those. Ten of them were among the 32 in oxides, and two among the five in Ge.", "definitions": "Strain and stress are positive in tension. The conventional cell's a lies along x and its b in the plane of x and y, and tensors are listed as xx, yy, zz, yz, xz and xy. The elastic dipole is minus the formation energy's slope in the strain, with the atoms' chemical potentials fixed. The relaxation volume is that energy's slope in the pressure, where 1 Å³ is 6.24 meV/GPa. It's the crystal's change of volume at a fixed number of sites. An atom's listed neighbours are only its nearest, and may leave out bonds that are over about a tenth longer. So these volumes and the series leave out the new site that a vacancy's atom may take elsewhere, which its formation volume and enthalpy would include. A charged defect's values depend on where its electrons go, and have the Fermi level tied to the valence band's top unless they name the conduction band. Where a strain splits either edge, dipoles and slopes take its mean. The barrier is the saddle's energy over the lowest form's, which needn't lie beside it, and leaves out the defect's formation. The migration dipole is the saddle's less the mean over the lowest form's orientations, and a positive migration volume means that pressure raises the barrier. Under biaxial strain the crystal is a film on the named plane with a free face, and under uniaxial stress a bar along the named direction with free sides, both by linear elasticity.", "notes": ["In the search its energy depended noticeably on the supercell's size.", "Another saddle on the path lay within 0.15 eV of this one, and could become the highest under strain.", "Another path's top lay within 0.15 eV of this saddle, and could come lower under strain.", "This charge needn't be the stable one at a given Fermi level.", "Without strain, one such path runs only within one plane, or any equivalent one, and the search found none as low that spreads further."], "host_crystal": {"space_group": "C2/m", "a_b_c_Å": {"r²SCAN": [12.256, 3.04, 5.809], "HSE06": [12.279, 3.042, 5.808], "PBEsol": [12.279, 3.047, 5.81]}, "β_in_r²SCAN_degrees": 103.8, "volume_per_atom_Å3": {"r²SCAN": 10.51, "HSE06": 10.53, "PBEsol": 10.56}, "bulk_modulus_GPa": {"r²SCAN": 181, "HSE06": 181, "PBEsol": 168}, "elastic_constants_in_r²SCAN_GPa": {"C11": 243, "C12": 126, "C13": 138, "C15": -20, "C22": 355, "C23": 84, "C25": 13, "C33": 355, "C35": 9, "C44": 55, "C46": 19, "C55": 74, "C66": 99}, "band_gap_eV": {"r²SCAN": 3.02, "HSE06": 4.19, "PBEsol": 2.23}, "gap_under_pressure_meV_per_GPa": {"r²SCAN": 45.0, "HSE06": 46.3, "PBEsol": 45.6}}, "lowest_form": {"charge": -2, "net_spin_μB": 0, "structure_in_r²SCAN": {"point_group_within_0.1_Å": "2/m", "in_words": "One Si lies between the sites, with 6 O at 1.75 to 1.86 Å. A site of Ga, which in the perfect crystal has 4 neighbours at a mean 1.84 Å, is empty, with 3 O at 1.72 to 1.77 Å and 1 O at 2.01 Å from its middle. A second has the same distances.", "nearest_atoms_Å": ["Si 0.00 0.00 0.00", "O 0.31 1.33 -1.25", "O -0.31 -1.33 1.25", "O -0.31 1.34 1.25", "O 0.31 -1.34 -1.25", "O -1.64 0.00 -0.59", "O 1.64 0.00 0.59", "O -2.82 0.00 2.58", "O 2.82 0.00 -2.58"]}, "Bader_charges_and_volumes_in_r²SCAN": "Si +3.31 e and 2.6 Å³; the perfect host's Ga +1.99 e and 7.7 Å³; the perfect host's O -1.33 e and 12.4 Å³", "elastic_dipole_eV": {"r²SCAN": [2.6, -20.9, -0.7, 0.0, 0.2, 0.0], "HSE06": [2.7, -21.4, 0.1, 0.0, -0.7, 0.0], "PBEsol": [2.8, -19.4, -0.4, 0.0, 0.4, 0.0]}, "relaxation_volume_Å3": {"r²SCAN": -4.5, "HSE06": -4.4, "PBEsol": -4.1}, "relaxation_volume_with_the_Fermi_level_at_the_conduction_band_Å3": {"r²SCAN": -18.9, "HSE06": -19.2, "PBEsol": -18.7}}, "saddle": {"charge": -2, "net_spin_μB": 0, "structure_in_r²SCAN": {"point_group_within_0.1_Å": "1", "in_words": "One Si has 3 O at 1.60 to 1.62 Å, and lies 0.76 Å from a site of Ga, which in the perfect crystal has 4 neighbours at a mean 1.84 Å. A site of Ga, which in the perfect crystal has 4 neighbours at a mean 1.84 Å, is empty, with 4 O at 1.92 to 2.05 Å from its middle. The host's other largest moves are O by 0.35 Å.", "nearest_atoms_Å": ["Si 0.58 -0.03 1.30", "O 2.11 0.01 0.83", "O -0.15 1.36 1.72", "O -0.16 -1.38 1.80", "O 0.54 1.51 -0.82", "O 0.53 -1.42 -0.70", "O -1.18 0.02 -3.16", "O -2.01 0.00 0.16"]}, "Bader_charges_and_volumes_in_r²SCAN": "Si +3.23 e and 3.6 Å³", "elastic_dipole_eV": {"r²SCAN": [4.3, -9.4, -1.5, -1.8, -1.6, 0.5], "HSE06": [4.6, -9.2, -0.1, -2.1, -2.0, 0.5], "PBEsol": [4.1, -9.7, -3.2, -1.5, -1.8, 0.4]}, "relaxation_volume_Å3": {"r²SCAN": -1.1, "HSE06": -0.6, "PBEsol": -1.6}, "relaxation_volume_with_the_Fermi_level_at_the_conduction_band_Å3": {"r²SCAN": -15.5, "HSE06": -15.4, "PBEsol": -16.3}}, "hop": {"largest_moves_between_its_ends": "Si by (-0.7, 0.0, -1.7) Å", "barrier_eV": {"r²SCAN": 3.13, "HSE06": 3.28, "PBEsol": 3.14}, "migration_dipole_eV": {"r²SCAN": [1.8, 11.4, -0.8, -1.8, -1.8, 0.5], "HSE06": [1.9, 12.3, -0.2, -2.1, -1.3, 0.5], "PBEsol": [1.4, 9.8, -2.8, -1.5, -2.2, 0.4]}, "migration_volume_Å3": {"r²SCAN": 3.4, "HSE06": 3.8, "PBEsol": 2.4}, "slopes_of_the_barrier": {"meV_per_%_of_biaxial_strain": {"(0 0 1)": {"r²SCAN": -134, "HSE06": -141, "PBEsol": -126}}, "meV_per_%_of_strain_under_uniaxial_stress": {"[1 0 0]": {"r²SCAN": 19, "HSE06": 21, "PBEsol": 13}}}, "classical_rates_with_an_assumed_prefactor_of_1e13_per_s": {"at_400_°C": {"log10_of_hops_per_s": {"r²SCAN": -10.5, "HSE06": -11.6, "PBEsol": -10.5}, "factor_at_1_GPa_of_pressure": {"r²SCAN": 0.7, "HSE06": 0.67, "PBEsol": 0.77}, "range_of_the_methods_in_decades": 1.1}, "at_1000_°C": {"log10_of_hops_per_s": {"r²SCAN": 0.6, "HSE06": 0.0, "PBEsol": 0.6}, "factor_at_1_GPa_of_pressure": {"r²SCAN": 0.83, "HSE06": 0.81, "PBEsol": 0.87}, "range_of_the_methods_in_decades": 0.6}}}, "agreement_of_the_methods": "Each of the defect's volumes and slopes has 3 methods. Of the 7 that aren't close to zero, they agree on every sign, and their range is a median 11% of the largest size.", "series_in_r²SCAN": {"hydrostatic_pressure": {"volume_change_%": [-1.5, 0.0, 1.5], "pressure_GPa": [2.8, 0.0, -2.63], "lowest_form": {"mean_distance_from_Si_to_its_6_nearest_O_Å": [1.812, 1.819, 1.825], "mean_distance_from_an_empty_site_of_Ga_to_its_neighbours_Å": [1.789, 1.805, 1.823]}, "saddle": {"mean_distance_from_Si_to_its_3_nearest_O_Å": [1.613, 1.614, 1.614], "mean_distance_from_an_empty_site_of_Ga_to_its_neighbours_Å": [1.934, 1.959, 1.986]}, "barrier_eV": [3.186, 3.133, 3.071]}, "biaxial_strain_on_(0 0 1)": {"strain_%": [-2.0, -1.0, 0.0, 1.0, 2.0], "stress_GPa": [-6.97, -3.54, 0.0, 3.55, 7.05], "volume_change_per_unit_strain": 1.37, "lowest_form": {"mean_distance_from_Si_to_its_6_nearest_O_Å": [1.804, 1.811, 1.819, 1.826, 1.834], "mean_distance_from_an_empty_site_of_Ga_to_its_neighbours_Å": [1.783, 1.794, 1.805, 1.818, 1.832]}, "saddle": {"mean_distance_from_Si_to_its_3_nearest_O_Å": [1.601, 1.608, 1.614, 1.621, 1.627], "mean_distance_from_an_empty_site_of_Ga_to_its_neighbours_Å": [1.935, 1.945, 1.959, 1.978, 2.001]}, "barrier_eV": [3.442, 3.277, 3.133, 3.007, 2.896]}, "uniaxial_stress_along_[1 0 0]": {"strain_%": [-1.0, 0.0, 1.0], "stress_GPa": [-1.54, 0.0, 1.56], "volume_change_per_unit_strain": 0.38, "lowest_form": {"mean_distance_from_Si_to_its_6_nearest_O_Å": [1.819, 1.819, 1.818], "mean_distance_from_an_empty_site_of_Ga_to_its_neighbours_Å": [1.802, 1.805, 1.809]}, "saddle": {"mean_distance_from_Si_to_its_3_nearest_O_Å": [1.611, 1.614, 1.617], "mean_distance_from_an_empty_site_of_Ga_to_its_neighbours_Å": [1.955, 1.959, 1.964]}, "barrier_eV": [3.116, 3.133, 3.155]}}, "run_times": ["r²SCAN relaxation and search for lower states of the perfect supercell, in the DFT code (170 atoms): 139 s on 8 vCPUs (AMD EPYC).", "r²SCAN relaxation and search for lower states, in the DFT code (169 atoms): 443 s on 8 vCPUs (Intel Xeon).", "r²SCAN relaxations and searches for lower states under strain of the perfect supercell, in the DFT code, 3 runs (170 atoms): 254 to 506 s each on 8 vCPUs (AMD EPYC).", "r²SCAN relaxations and searches for lower states under strain, in the DFT code (169 atoms): 1,114 s on 8 vCPUs (AMD EPYC).", "r²SCAN saddle search and search for lower states, in the DFT code (169 atoms): 856 s on 8 vCPUs (Intel Xeon).", "r²SCAN saddle searches and searches for lower states under strain, in the DFT code (169 atoms): 1,555 s on 8 vCPUs (AMD EPYC).", "HSE06 relaxation and search for lower states of the perfect supercell, in the DFT code (170 atoms): 29 s on one H200.", "HSE06 relaxation and search for lower states, in the DFT code (169 atoms): 27 s on one H200.", "HSE06 saddle search and search for lower states, in the DFT code (169 atoms): 32 s on one H200.", "PBEsol relaxation and search for lower states of the perfect supercell, in the DFT code (170 atoms): 99 s on 8 vCPUs (AMD EPYC).", "PBEsol relaxation and search for lower states, in the DFT code (169 atoms): 129 s on 8 vCPUs (Intel Xeon).", "PBEsol saddle search and search for lower states, in the DFT code (169 atoms): 136 s on 8 vCPUs (AMD EPYC)."]}